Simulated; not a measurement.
{"formula": "Tl2Al2Sb2O7", "space_group": "P-3m1", "property": "electric field gradients and quadrupole couplings", "method": {"name": "r²SCAN", "program": "dft", "known_error": "In our tests on 74 crystals, 83 quadrupole couplings of various elements lay typically 10% from the measured ones, and within 25% four times in five, though small ones can be far off."}, "notes": ["The gradients are for atoms at rest. Vzz is the tensor's principal value of largest size. A coupling is the size of eQVzz/h, for the isotope's tabulated quadrupole moment Q (Stone, IAEA, INDC(NDS)-0833, 2021). A site's number counts its element's sites in the structure's order.", "Spin–orbit coupling is left out, which can move the gradients at and beside Tl and Sb. In our tests it moved some heavy elements' by next to nothing, and Bi's in Bi₂Se₃ by over half.", "We haven't compared a gradient at Tl with measurement, so the known error doesn't cover it.", "The remaining notes are on the crystal's structure and ground state.", "The gap in r²SCAN is typically 20 to 30% too narrow, by our tests."], "values": {"sites": {"Tl": {"Vzz_1e21_V_per_m2": 3.24, "asymmetry": 0.0}, "Al": {"Vzz_1e21_V_per_m2": -0.74, "asymmetry": 0.0, "isotope": "27Al", "quadrupole_coupling_size_MHz": 2.62, "highest_NQR_line_MHz": 0.785}, "Sb": {"Vzz_1e21_V_per_m2": -34.0, "asymmetry": 0.0, "Vzz_axis": "along c", "isotope": "121Sb", "quadrupole_coupling_size_MHz": 447, "highest_NQR_line_MHz": 134}, "O1": {"Vzz_1e21_V_per_m2": 3.24, "asymmetry": 0.0, "isotope": "17O", "quadrupole_coupling_size_MHz": 2.01, "highest_NQR_line_MHz": 0.602}, "O2": {"Vzz_1e21_V_per_m2": 7.16, "asymmetry": 0.13, "isotope": "17O", "quadrupole_coupling_size_MHz": 4.43, "highest_NQR_line_MHz": 1.33}}}, "structure": {"cell": {"a": 5.686, "c": 8.345}, "sites": [["Tl", "2d", "1/3", "2/3", 0.4082], ["Al", "2c", 0, 0, 0.205], ["Sb", "2d", "1/3", "2/3", 0.8481], ["O", "1a", 0, 0, 0], ["O", "6i", 0.168, 0.832, 0.7193]], "relaxed_in": "r²SCAN", "starting_structure": "a calculated one, made by putting other elements into a structure from the Materials Project or the Crystallography Open Database and relaxing it with the learned potential PET-OMat"}, "ground_state": {"method": "r²SCAN", "program": "dft", "energy_above_hull_meV_per_atom": 12, "magnetic_order": "none"}, "notes_on_the_results": {"notes": ["By Löwdin's projections, Sb's p orbital along the axis of Vzz holds 0.92 electrons, and the two across it 0.53 each on average. These counts move charge from anions to cations, so they compare only between sites with like neighbours, and to about 0.03 electron. In our tests such counts followed large changes of a gradient, but not always those of about 10%."]}, "run_times": {"this_property": ["r²SCAN single point with electric field gradients (13 atoms, 240 k-points): 11 s on 4 vCPUs (Intel Xeon).", "r²SCAN single point (13 atoms, 240 k-points): 26 s on 4 vCPUs (Intel Xeon).", "Together these used 2.5 vCPU-minutes."]}}